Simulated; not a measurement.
{"material": "amorphous SiO₂/largely crystalline HfO₂ with an oxide layer of Ra", "family": "dipole layers between amorphous silica and largely crystalline hafnia", "design": {"dopant": "Ra", "codopant": null, "share": 50}, "added_cations_1e14_per_cm2": {"Ra": 7.26}, "method": "Learned potentials made this structure. NEP89 quenched the two films, and PET-MAD relaxed them, and then, with every mass set to 25 u, melted the middle of the stack at 5000 K, held it at 3200 K for 4.5 ps, cooled it to 1400 K in 9 ps and then to 100 K, and relaxed it. r²SCAN in our DFT code at 500 eV (PAW, Γ point, dipole correction) then relaxed it for up to 12 steps, towards 0.12 eV/Å. Atoms tagged 0 stayed where the potentials put them, and those tagged 2 moved as one body. The undoped stacks' and crystalline oxides' values were calculated beforehand in our DFT code, with the same PAW files. A threshold shift is the vacuum step of a blank, which is the same stack with a layer of HfO₂, less this stack's.", "check_against_measurements": {"summary": "This method missed its check against measured shifts twice. At first, against the stack with no layer, only three of La, Al, Y, Mg and Sc had the right sign, where four were asked. The blank was brought in after that, and Ti, Ta, Sr and three lanthanides were tried, the last with Y standing in for them in the melt. Differences between layers were then 0.32 V off (root mean square), where 0.25 was allowed and predicting no change gives 0.44. Against the blank, ten of the 11 shifts were too negative, and two of the three measured as positive weren't reproduced. The most negative shift was about twice the largest reported for it, and for the four new elements with negative measured shifts, differences were no better than predicting none. So the check supports a large change's direction, and not its size. Most measured doses are unknown, and two values are inferred from abstracts. The other elements, and the gap, thickness and energy, are unchecked.", "properties": {"threshold shift": {"bar": "missed, with differences between layers 0.32 V off, where 0.25 was allowed and predicting no change gives 0.44, and two of three measured positive shifts not reproduced", "least_change_taken_as_resolved": "0.75 V"}}}, "limits": "There is no silicon channel, gate metal or fixed charge, and the layer was put at the interface by hand. The potentials have no explicit long-range electrostatics. PET-MAD's energies favour large dipoles more than r²SCAN's do, so it probably exaggerates differences between layers. The slab's free faces can set its gap. The melt's height is fixed by an assumed volume for each oxide, which the added thickness mostly repeats.", "zero_of_the_shifts": "The blank only adds HfO₂ to HfO₂, which should shift nothing, yet its vacuum step lies 0.26 ± 0.05 V from that of the stack with no layer, for an unknown cause. So the zero of these shifts is unsure by about that much, and those from the blank were mostly more negative than the measured ones.", "cells": 127, "threshold_shift_V": {"mean": -1.057, "standard_error": 0.083}, "added_thickness_angstrom": {"mean": 3.663, "standard_error": 0.024}, "slab_gap_r2SCAN_plus_HSE06_opening_eV": {"mean": 4.357, "standard_error": 0.056}, "energy_per_cation_from_crystalline_oxide_eV": {"mean": -1.323, "standard_error": 0.031}, "single_cells_shifts_V": [-0.93, -0.47, -1.98, -1.91, -2.34, 0.19, -0.69, -0.75, -1.01, -1.81, -2.17, -0.19, -1.95, -0.92, -0.02, -0.58, -2.61, -2.35, 0.06, -1.52, -1.09, -0.54, -1.31, -1.36, 0.66, -0.03, -1.08, -1.17, -0.8, -2.0, -0.16, -0.91, -2.14, -0.19, -1.35, -0.47, -0.9, 0.42, -1.38, -1.68, -0.27, -0.38, -0.7, -1.67, -2.68, -0.75, -0.23, -1.74, -0.23, -1.19, -4.08, -2.0, 0.22, 0.03, -0.75, -1.59, -1.04, -0.97, -1.57, -0.98, -0.72, -2.44, -1.51, -0.49, 0.4, -0.92, 0.33, -1.11, -1.9, -1.71, -1.0, -0.06, -0.65, -0.17, -1.15, -0.97, -0.92, -0.82, -3.23, -0.57, -1.44, -1.88, -2.59, -1.25, -1.49, -0.02, -1.26, -0.28, -1.32, -1.25, -0.28, -0.46, -1.31, -0.46, -2.31, -2.38, -1.71, -0.21, -1.4, -1.23, -1.31, -2.6, 0.69, 0.49, 0.23, -0.95, -1.45, -0.18, -2.05, -0.91, -0.99, -1.56, -1.7, -0.24, 0.71, -0.35, -0.78, -4.23, -0.96, -2.34, -3.31, -0.53, -0.48, -1.09, 0.01, -0.88, 0.72], "report": "Means over 127 cells, each ± its standard error. Learned potentials melted, quenched and relaxed them, and r²SCAN relaxed their middles further.\nLeft out: 1 because an atom of the melt reached an outer face.\nThreshold shift from the blank: −1.06 ± 0.08 V. Single cells scatter by 0.94 V, with quartiles of −1.58, −0.97 and −0.42 V.\nThat is a dipole of −0.39 ± 0.03 D for each added cation, counted positive where the hafnia's side is positive.\nFrom the stack with no layer, the shift would be −0.79 ± 0.09 V. The check against measurements didn't settle which zero is better.\nFormal ionic charges on the same atoms, with no electronic screening, would give −0.17 ± 0.38 V from the blank.\nIn 4 of the cells, HSE06 at fixed atoms moves the shift by −0.00 ± 0.01 V. That isn't included.\nNo measured shift was compared for Ra.\nRa: effective coordination number 5.8, with Ra–O bonds of 2.79 Å. Of its oxygens, 38% also bind Si and 69% Hf. Its depths have a standard deviation of 2.4 Å.\nAgainst the stack with no layer, Si–O–Si bridges change by +0.0 ± 0.1 a cell, and oxygens on just one Si by −0.0 ± 0.3. Against the blank, whose HfO₂ itself opens about two bridges, they change by +2.0 ± 0.1 and −4.1 ± 0.3.\nThickness added to the stack with no layer: +3.66 ± 0.02 Å. The melt was held 3.48 Å taller, by an assumed 47.9 Å³ for each added cation with its oxygen, so this thickness mostly repeats an input.\nGap of the whole slab: 4.36 ± 0.06 eV, against 5.09 in the blank. It is r²SCAN's mean of 3.40 eV, plus the 0.96 eV that HSE06 adds in 4 of the cells.\nIn r²SCAN the highest filled state lies 93% on O, with 13% in the two unmelted outer layers. In r²SCAN the lowest empty state lies 55% on O, 18% on Hf, 17% on Ra, 10% on Si, with 32% in the two unmelted outer layers. A state's shares are as our DFT code divides it among the atoms, and another division would give other shares.\nEnergy to take in a cation from RaO (space group 225, relaxed in r²SCAN in VASP): −1.32 ± 0.03 eV. It includes what the fast quench leaves in the glass.\nr²SCAN's root mean square force on the melted atoms was 0.51 eV/Å before it relaxed them. The largest force left in a cell has a median of 0.10 eV/Å, and is at most 2.86.", "run_times": ["melt and quench of 2 cells with the learned potential PET-MAD, 64 runs (160 atoms): 1,939 to 7,159 s each on 4 vCPUs (AMD EPYC, Intel Xeon).", "r²SCAN relaxation in our DFT code, 127 runs (160 atoms): 325 to 2,593 s each on 16 vCPUs (AMD EPYC, Intel Xeon).", "HSE06 single point in our DFT code, 4 runs (160 atoms): 514 to 801 s each on 16 vCPUs (AMD EPYC, Intel Xeon)."]}